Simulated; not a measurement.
{"formula": "CaSn(BO3)2", "space_group": "R-3", "property": "point defect", "of": {"defect": "B vacancy"}, "method": {"name": "r²SCAN supercell at one k-point, searched from several starting structures in PBEsol, corrected for its size, and set against HSE06's band edges", "program": "VASP 6.6.1, with our DFT code for the band edges and the permittivity, and pydefect 0.10.1 for the correction"}, "notes": ["Charges from +3 to −3 were calculated, in a supercell of 80 atoms whose images lie 9.7 Å apart. There, at one mean-value k-point, away from Γ, VASP relaxed 37 defect structures with PBEsol, and then, with r²SCAN, the best at each charge that the defect held. A relaxation stops, often at its first step in the second functional, once it is predicted to gain under 4 meV more in the first or 8 meV in the second, and that gain is counted. One that runs out of steps may have up to 50 meV left. The size correction (after Kumagai and Oba) uses a static permittivity of 7.6 to 9.0 by axis.", "The remaining notes are on the crystal's structure and ground state.", "The gap in r²SCAN is typically 20 to 30% too narrow, by our tests."], "structure": {"cell": {"a": 4.868, "c": 16.104}, "sites": [["Ca", "3a", 0, 0, 0], ["Sn", "3b", 0, 0, 0.5], ["B", "6c", 0, 0, 0.2396], ["O", "18f", 0.0292, 0.7331, 0.2419]], "relaxed_in": "r²SCAN", "starting_structure": "a measured one from the Crystallography Open Database"}, "values": {"host_band_gap_eV": 5.88, "stable_charges": [3, 2, 1, -1, -2, -3], "further_charges_may_be_stable": true, "transition_levels": [{"charges": "+3/+2", "above_valence_band_eV": 0.03, "below_conduction_band_eV": 5.86}, {"charges": "+2/+1", "above_valence_band_eV": 1.0, "below_conduction_band_eV": 4.88}, {"charges": "+1/-1", "above_valence_band_eV": 2.67, "below_conduction_band_eV": 3.22}, {"charges": "-1/-2", "above_valence_band_eV": 3.38, "below_conduction_band_eV": 2.5}, {"charges": "-2/-3", "above_valence_band_eV": 3.92, "below_conduction_band_eV": 1.96}], "formation_energy_with_fermi_level_at_valence_band_top_eV": {"+3": 1.18, "+2": 1.21, "+1": 2.21, "0": 4.9, "-1": 7.54, "-2": 10.92, "-3": 14.85}, "formation_energy_with_fermi_level_in_mid_gap_eV": 4.6, "growth_for_these_energies": {"favours_the_defect": "most", "chemical_potentials_from_elements_at_0_K_eV": {"B": -5.23}, "in_equilibrium_with": ["O₂ gas at 1000 K and 1 bar", "solid SnO₂ from the Materials Project", "solid Ca₃(BO₃)₂ from the Materials Project"]}, "opposite_growth": {"chemical_potentials_from_elements_at_0_K_eV": {"B": -2.24}, "in_equilibrium_with": ["elemental Sn", "solid Ca₂B₆O₁₁ from the Materials Project", "solid Sn₃B₄O₉ from OQMD"], "adds_to_formation_energy_eV": 2.99}, "unpaired_electrons": {"+3": 0, "+2": 1, "+1": 0, "-1": null, "-2": 1, "-3": 0}, "capture_of_a_carrier": {"charge_before": 1, "captures": "electron", "zero_phonon_line_eV": 3.19, "relaxation_energy_eV": 2.64, "mean_phonon_energy_meV": 47, "huang_rhys_factor": 56.5, "classical_barrier_to_nonradiative_capture_eV": 0.03, "emission_peak_if_radiative_eV": null, "emission_width_at_300_K_eV": null}}, "ground_state": {"method": "r²SCAN", "program": "our DFT code", "energy_above_hull_meV_per_atom": 0, "magnetic_order": "none"}, "notes_on_the_results": {"notes": ["Aligned by the mean electrostatic potential, HSE06's valence-band top lies 0.85 eV below r²SCAN's, and its conduction-band bottom 0.27 eV above r²SCAN's, whose gap is 4.75 eV with the supercell's settings. These values leave out spin–orbit coupling, which hardly changes the ground state's gap. Unless it is said below, a deep level stays put while those edges move, so its depth changes by that edge's shift.", "The level (+1/−1) takes more than one electron at once, but there the charge 0 lies 0.03 eV higher, so near that a negative U isn't shown.", "At a charge of −3, its 3 nearest O (at first 1.38 Å away) move about 0.35 Å outwards. At a charge of −2, with one unpaired electron and 88% of the atoms' spin on two O, its 3 nearest O (at first 1.38 Å away) move by 0.1 to 0.3 Å outwards. At a charge of −1, with two unpaired electrons and 89% of the atoms' spin on three O, its 3 nearest O (at first 1.38 Å away) move about 0.1 Å outwards. At a charge of +1, one O atom nearby moves 1.3 Å, into the empty site, and then has 2 O at 1.42 to 1.47 Å. At a charge of +2, with one unpaired electron and 91% of the atoms' spin on three O, one O atom nearby moves 1.4 Å, into the empty site, and then has 2 O at 1.36 Å.", "At a charge of +1 the defect can capture an electron from the conduction-band bottom, which frees 3.19 eV. The atoms then move, by 5.4 amu^½ Å in mass-weighted distance, and give 2.64 eV to phonons, so the emission peaks at 0.55 eV. Of that relaxation, 0.40 eV is the correction for the cell's size, mostly for the ions' polarisation beyond it. The motion and its forces are only those within the cell. By the forces that set off that motion, the phonons' mean energy is 47 meV, and so the Huang–Rhys factor is 57. That makes the band 0.83 eV wide at half its height in the cold, and 0.97 eV at 300 K. The two states' parabolas cross 0.03 eV up, which is the classical barrier to capture without light. Any error in HSE06's gap passes into these energies. This capture is at the level (+1/0), 2.69 eV above the valence-band top and 3.19 eV below the conduction-band bottom. That isn't among the levels above, since the state at a charge of 0 misses being stable by 0.03 eV where it comes nearest. In that state, with one unpaired electron and 86% of the atoms' spin on two O, its 3 nearest O (at first 1.38 Å away) move by up to 0.2 Å outwards and 0.6 Å inwards, and two O have formed a bond of 1.45 Å. Stiff modes rule the phonons' mean energy, so the Huang–Rhys factor is a lower bound. By these energies so much of what the capture frees goes to phonons that it would hardly give light, so its peak and width are only for information. The electron is taken from its band's edge, though by this method it first traps itself in this crystal, by 0.70 eV, which would lower the zero-phonon line by as much. In our tests in GaN, this method's emission peaks were 0.15 to 0.9 eV too low.", "At a charge of −1 or above, the vacancy's holes can bond the anions around it in many ways. So further starting structures brought those anions together, or moved one towards the empty site. The most promising new structures, if any, were also relaxed in r²SCAN, and count where it finds them clearly lower. A still lower one isn't ruled out. The spin isn't settled, since with no unpaired electrons the charge of −1 lies only about 0.09 eV higher than with two. That near the valence-band top, and at so high a charge, (+3/+2) may not lie in the gap at all, given the error of the correction for the cell's size.", "O₂ is taken as no richer than at 1000 K and 1 bar, and all else is at 0 K. With the Fermi level less than 0.93 eV below the conduction-band bottom its energy is below zero, so it would form until it had pushed the Fermi level back.", "The size correction reaches 2.3 eV, so the energy at a charge of −3 is less sure. The level (+3/+2) lies inside r²SCAN's own valence band, and would leave the gap if it moved with that edge to HSE06's. By this method, the last hole at a charge of +3 is bound hardly more deeply, if at all, than one that traps itself in the perfect crystal, which gains 0.75 eV with its self-interaction avoided. So it may belong or pass to the host, and that charge may not be stable. Its structure at a charge of +3 isn't described here, and may differ by bonds that are broken or made. Each charge's spin was chosen at a k-point that splits degenerate levels, and in PBEsol unless another came close there, so a higher one may be the true one. Only the nearest neighbours are listed, so longer bonds may be left out. HSE06 often makes so wide a gap too narrow, by a few tenths of an eV or, in the widest, by over 2 eV, so levels may lie further from one edge or both than is given, and one just inside the true gap may be missed. The edges' error also passes into the formation energies of charged states, and of those with a shallow or localised carrier."], "on_the_method": {"known_error": "This sort of defect wasn't checked systematically, but donors' levels deeper than 0.1 eV were 0.4 eV from measured ones on average, and anion vacancies' 0.6 eV; formation energies were 0.5 eV off for Schottky and Frenkel pairs, nearly all in halides, and a like calculation of neutral oxygen vacancies was 0.8 eV off."}}, "run_times": {"this_property": ["Our DFT code, r²SCAN single point (10 atoms, 98 k-points): 6 s on 4 vCPUs (AMD EPYC).", "Our DFT code, HSE06 single point (10 atoms, 4×4×4 k-mesh): 11 s on 16 vCPUs (AMD EPYC).", "Our DFT code, r²SCAN single point with band energies (10 atoms, 196 k-points, bands at 4 k-points): 8 s on 4 vCPUs (AMD EPYC).", "Our DFT code, r²SCAN DFPT Γ-point phonons, permittivity and Born charges with their ground state (10 atoms, 98 k-points, further k-points of its own for the field's response): 12 s on 16 vCPUs (AMD EPYC).", "pydefect, finite-size charge corrections, 40 runs: 2 to 3 s each on 4 vCPUs (Intel Xeon), summing to 1.8 min.", "Its runs, timed or not, include those on the perfect crystal, and any on an element, but not those behind its hull of competing phases."]}}